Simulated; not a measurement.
{"formula": "RbLiTiO3", "space_group": "Cmcm", "property": "refractive index and optical absorption", "method": {"name": "r²SCAN by independent particles, moved to HSE06's gap, without excitons, local fields, phonons or spin–orbit coupling", "program": "dft", "known_error": "In our tests on 54 crystals with direct gaps over 1.2 eV, it missed the refractive index measured below the gap by 3% on average, while Abbe numbers were about a quarter too high, and absorption near the edge was often only half the measured."}, "notes": ["The onsets share the error of HSE06's gap. In our tests on 35 oxides of early transition metals to which it gave over 4 eV, HSE06's gap was always wider than the measured one, mostly an edge of absorption, by 1.0 eV on average.", "Coordinates of k are in the reciprocal axes of the conventional cell.", "The remaining notes are on the crystal's structure and ground state.", "In a wide-gap oxide of Ti, V, Nb, Ta, Mo or W, the gap in r²SCAN is typically 0 to 15% below the measured edge of absorption, by our tests."], "structure": {"cell": {"a": 5.619, "b": 10.271, "c": 5.485}, "sites": [["Rb", "4c", 0, 0.2305, 0.25], ["Li", "4c", 0, 0.9299, 0.25], ["Ti", "4c", 0, 0.5552, 0.25], ["O", "4c", 0, 0.7254, 0.25], ["O", "8e", 0.2717, 0, 0]], "relaxed_in": "r²SCAN", "starting_structure": "a calculated one, made by putting other elements into a structure from the Materials Project or the Crystallography Open Database and relaxing it with the learned potential PET-OMat"}, "values": {"refractive_index_at_long_wavelengths": 1.87, "electronic_permittivity": 3.48, "refractive_index_at_589_nm": 1.9, "refractive_index_at_589_nm_by_polarisation": {"along a": 1.84, "along b": 1.94, "along c": 1.92}, "birefringence_at_long_wavelengths": 0.092, "birefringence_at_589_nm": 0.097, "abbe_number": 36, "onset_of_direct_absorption_at_1_per_μm_eV": 5.25, "onset_above_band_gap_eV": 0.12, "onset_of_direct_absorption_at_10_per_μm_eV": 5.38, "direct_absorption_at_589_nm_per_μm": 0, "efficiency_of_an_ideal_solar_cell_0.5_μm_thick_by_direct_absorption_percent": 0.0}, "ground_state": {"method": "r²SCAN", "program": "dft", "energy_above_hull_meV_per_atom": 25, "magnetic_order": "none"}, "notes_on_the_results": {"notes": ["Every transition is moved up by 1.26 eV, which makes the least direct gap 5.21 eV, as in HSE06. The band gap in HSE06 is 5.13 eV, and without phonons nothing is absorbed between the two.", "The transition across r²SCAN's least direct gap, at the zone-boundary point k = (0, 1, 0), is weak: its Kane energy 2|p|²/m is 0.21 eV, as a mean over polarisations (0.00 along a, 0.00 along b and 0.63 along c). The first transition at that point whose mean Kane energy is 1 eV or more lies 1.05 eV higher.", "Some polarisation reaches 1 per μm at 5.21 eV, and at 6.08 eV all of them do, a spread of 0.87 eV. By axis, it is first reached at 5.28 eV along a, 6.08 eV along b and 5.21 eV along c.", "Up to 12 eV, the mean ε₂, smoothed by 0.1 eV, has peaks of 1.6 at 5.7 eV, 4.6 at 6.9 eV, 6.2 at 9.2 eV and 3.4 at 10.8 eV.", "The remaining notes are on the crystal's structure and ground state.", "The crystal's relaxation began in space group C2/c with 12 atoms in the primitive cell, and ended within 0.03 Å of the higher symmetry of space group Cmcm."]}, "run_times": {"this_property": ["HSE06 single point with band energies (12 atoms, 32 k-points, bands at 3 k-points): 6 s on 16 vCPUs (AMD EPYC).", "r²SCAN single point with independent-particle optics (12 atoms, 5×5×5 k-mesh, 88 bands, k·p interpolation between the k-points): 94 s on 4 vCPUs (Intel Xeon).", "r²SCAN single point with independent-particle optics (12 atoms, 5×5×5 k-mesh, 1 k-point for the optics, 31 empty bands): 22 s on 4 vCPUs (Intel Xeon).", "Together these used 9.3 vCPU-minutes."]}}